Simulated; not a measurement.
{"formula": "RhGeTe3", "space_group": "R-3", "property": "self-trapping of a carrier as a small polaron", "of": {"carrier": "electron"}, "method": {"name": "r²SCAN+rVV10 supercell at one k-point, searched from several distortions in PBEsol, with the carrier's self-interaction avoided by taking its energy from an orbital of the distorted, neutral cell and its forces from a run with a twentieth of it", "program": "VASP 6.6.1, with our DFT code for the permittivities", "known_error": "In 34 cases in oxides and halides, of which only three were free holes, it agreed with measurement on whether a carrier traps itself."}, "notes": ["A starting distortion around a single atom was calculated for Rh and Ge, and for no other element.", "The values leave out spin–orbit coupling.", "The remaining notes are on the crystal's structure and ground state.", "With spin–orbit coupling a gap in r²SCAN+rVV10 is usually too narrow, so it needn't be nearer the real one than the gap without."], "caution": "The crystal's structure or ground state is in some doubt; see the notes after the results.", "structure": {"cell": {"a": 6.815, "c": 19.986}, "sites": [["Rh", "6c", 0, 0, 0.1652], ["Ge", "6c", 0, 0, 0.4403], ["Te", "18f", 0.0042, 0.3801, 0.4192]], "relaxed_in": "r²SCAN+rVV10", "starting_structure": "a calculated one from the Alexandria database"}, "values": {"trapping_energy_eV": 0.0}, "ground_state": {"method": "r²SCAN+rVV10", "program": "our DFT code", "energy_above_hull_meV_per_atom": 26, "magnetic_order": "none"}, "notes_on_the_results": {"notes": ["The supercell has 50 atoms, and its images lie 10.3 Å apart. In that cell, at one mean-value k-point, away from Γ, VASP relaxed four starting distortions with PBEsol, in which none bound the electron, and then the likeliest of them with r²SCAN+rVV10. In r²SCAN+rVV10, at that k-point, the undistorted cell's lowest empty orbital is 47% on Te, 40% on Rh and 13% on Ge, counting only what lies within spheres about the atoms, which would miss much of it if it is s-like.", "No self-trapped electron was found. From the likeliest starting structure it spread too far to count as localised in both functionals, even when the forces that it exerts on the atoms were artificially increased. So the trapping energy is given as 0. A large polaron, wider than the cell, isn't ruled out.", "The remaining notes are on the crystal's structure and ground state.", "In r²SCAN+rVV10, a gap as narrow as this crystal's is often half the real one, or less."]}, "run_times": {"this_property": ["Our DFT code, r²SCAN single point, 2 runs (10 atoms): 9 s (50 k-points) and 17 s (196 k-points) on 4 vCPUs (AMD EPYC).", "Our DFT code, r²SCAN single point with band energies (10 atoms, 98 k-points, bands at 91 k-points): 9 s on 16 vCPUs (AMD EPYC).", "Our DFT code, r²SCAN single point with band energies, 4 runs (10 atoms, 98 k-points): from 13 s (bands at 15 k-points) to 21 s (bands at 45 k-points) on 4 vCPUs (AMD EPYC), summing to 65 s.", "Our DFT code, r²SCAN DFPT Γ-point phonons, permittivity and Born charges with their ground state (10 atoms, 196 k-points, further k-points of its own for the field's response): 5.4 min on 16 vCPUs (Intel Xeon)."]}}